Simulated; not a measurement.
{"formula": "Sc4PtAg3", "space_group": "P4/mmm", "property": "electric field gradients and quadrupole couplings", "method": {"name": "r²SCAN", "program": "dft", "known_error": "These runs use's own PAW data, which differ from the ground state's."}, "notes": ["The gradients are for atoms at rest. Vzz is the tensor's principal value of largest size. A coupling is the size of eQVzz/h, for the isotope's tabulated quadrupole moment Q (Stone, IAEA, INDC(NDS)-0833, 2021). A site's number counts its element's sites in the structure's order.", "Spin–orbit coupling is left out, which can move the gradients at and beside Pt. In our tests it moved some heavy elements' by next to nothing, and Bi's in Bi₂Se₃ by over half.", "We haven't compared a gradient at Pt with measurement, so the known error doesn't cover it."], "values": {"sites": {"Sc1": {"Vzz_1e21_V_per_m2": 0.4, "asymmetry": 0.0, "isotope": "45Sc", "quadrupole_coupling_size_MHz": 2.15, "highest_NQR_line_MHz": 0.462}, "Sc2": {"Vzz_1e21_V_per_m2": -0.29, "asymmetry": 0.0, "isotope": "45Sc", "quadrupole_coupling_size_MHz": 1.54, "highest_NQR_line_MHz": 0.33}, "Pt": {"Vzz_1e21_V_per_m2": -4.94, "asymmetry": 0.0, "Vzz_axis": "along c"}, "Ag1": {"Vzz_1e21_V_per_m2": null}, "Ag2": {"Vzz_1e21_V_per_m2": 0.36, "asymmetry": 0.0}}}, "structure": {"cell": {"a": 3.369, "c": 13.627}, "sites": [["Sc", "2g", 0, 0, 0.115], ["Sc", "2g", 0, 0, 0.372], ["Pt", "1c", 0.5, 0.5, 0], ["Ag", "1d", 0.5, 0.5, 0.5], ["Ag", "2h", 0.5, 0.5, 0.2455]], "relaxed_in": "r²SCAN", "starting_structure": "a calculated one from the Alexandria database"}, "ground_state": {"method": "r²SCAN", "program": "dft", "energy_above_hull_meV_per_atom": 34, "magnetic_order": "none"}, "notes_on_the_results": {"notes": ["In 10²¹ V/m², Vzz comes out as +0.12 (asymmetry 0.00) at Ag1. That isn't given as a value, since it changes much with the k-points.", "By Löwdin's projections in the DFT code, Pt's d orbitals hold 9.04 electrons, and dxy + dx²−y² − (dxz + dyz)/2 − dz² is +0.01, with z along the axis of Vzz. These counts move charge from anions to cations, so they compare only between sites with like neighbours, and to about 0.03 electron. A positive imbalance makes Vzz more positive, but uneven p orbitals, which aren't counted, often outweigh it.", "The gradient at Pt is what is left of large parts that cancel.", "At Sc1, Sc2 and Ag2, a coarser mesh of k-points may change the gradient by up to a quarter, or by 0.04 × 10²¹ V/m² where it is small."]}, "run_times": {"this_property": ["r²SCAN single point with electric field gradients (8 atoms, 2,592 k-points): 53 s on 4 vCPUs (Intel Xeon).", "r²SCAN single point with electric field gradients on a coarser k-mesh as a check (8 atoms, 1,176 k-points): 77 s on 4 vCPUs (Intel Xeon).", "r²SCAN single point (8 atoms, 576 k-points): 23 s on 4 vCPUs (AMD EPYC).", "Together these used 10 vCPU-minutes."]}}